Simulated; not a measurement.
{"formula": "Cs2ZnRu(CN)6", "space_group": "Fm-3m", "property": "refractive index and optical absorption", "method": {"name": "r²SCAN by independent particles, moved to HSE06's gap, without excitons, local fields, phonons or spin–orbit coupling", "program": "dft", "known_error": "In our tests on 54 crystals with direct gaps over 1.2 eV, it missed the refractive index measured below the gap by 3% on average, while Abbe numbers were about a quarter too high, and absorption near the edge was often only half the measured."}, "notes": ["If this gap lies between the filled and the empty d levels of Ru, excitations within that shell can absorb light far below it.", "The onsets share the error of HSE06's gap. In our tests on 13 compounds of Ru, Rh or Os without moments, to which it gave under 2.3 eV, HSE06's gap was always wider than the measured one, by 0.35 eV on average.", "Coordinates of k are in the reciprocal axes of the conventional cell.", "The remaining notes are on the crystal's structure and ground state.", "The gap in r²SCAN is typically 20 to 30% too narrow, by our tests."], "caution": "Some of these results are doubtful; see the notes after them.", "values": {"refractive_index_at_long_wavelengths": 1.77, "electronic_permittivity": 3.15, "refractive_index_at_589_nm": 1.81, "abbe_number": 34, "onset_of_direct_absorption_at_1_per_μm_eV": 6.09, "onset_above_band_gap_eV": 0.29, "onset_of_direct_absorption_at_10_per_μm_eV": 6.09, "direct_absorption_at_589_nm_per_μm": 0, "efficiency_of_an_ideal_solar_cell_0.5_μm_thick_by_direct_absorption_percent": 0.0}, "structure": {"cell": {"a": 10.602}, "sites": [["Cs", "8c", 0.25, 0.25, 0.25], ["Zn", "4a", 0, 0, 0], ["Ru", "4b", 0.5, 0.5, 0.5], ["C", "24e", 0.3102, 0, 0], ["N", "24e", 0.2002, 0, 0]], "relaxed_in": "r²SCAN", "starting_structure": "a calculated one from the Materials Cloud three-dimensional crystals database, as copied in the data set Massive Atomic Diversity"}, "ground_state": {"method": "r²SCAN", "program": "dft", "energy_above_hull_meV_per_atom": 0, "magnetic_order": "none"}, "notes_on_the_results": {"notes": ["Every transition is moved up by 1.01 eV, which makes the least direct gap 6.09 eV, as in HSE06. The band gap in HSE06 is 5.80 eV, and without phonons nothing is absorbed between the two.", "The transition across r²SCAN's least direct gap, at a point near k = (0.77, 0, 0), is allowed: its Kane energy 2|p|²/m is 2.49 eV, as a mean over polarisations. That is summed over the 2 transitions within about 0.03 eV of the lowest.", "Up to 13 eV, the mean ε₂, smoothed, has 5 peaks, of which the lowest in energy and the most prominent are 7.1 at 6.4 eV, 2.6 at 7.6 eV, 5.5 at 9.6 eV and 2.2 at 12.1 eV.", "Spin–orbit coupling, which is left out, narrows the band gap by 0.06 eV, and may move the onsets by as much."]}, "run_times": {"this_property": ["HSE06 single point with band energies (16 atoms, 16 k-points, bands at 4 k-points): 13 s on 16 vCPUs (AMD EPYC).", "r²SCAN single point with independent-particle optics, 2 runs (16 atoms, 4×4×4 k-mesh): 12 s (1 k-point for the optics, 41 empty bands) and 1.9 min (64 empty bands) on 4 vCPUs (AMD EPYC).", "Together these used 12 vCPU-minutes."]}}